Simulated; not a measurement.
{"material": "VNi₂ on AlN(10-10)", "family": "contacts to nitride semiconductors", "design": {"semiconductor": "AlN", "face": "(10-10)", "contact": "VNi2"}, "name": "VNi₂ on AlN(10-10)", "semiconductor": "AlN", "semiconductor_face": "(10-10)", "contact": "VNi2", "contact_structure": "relaxed from COD 1523674", "contact_space_group": "Immm", "spin": "none, so any magnetic order is left out", "terminating_element": null, "segregated_element": null, "method": "Periodic cells of alternating semiconductor and contact, each with two interfaces and its own orientation of the contact, which takes the strain. The learned potential PET-MAD chose each cell's endings and arrangement. Our DFT code then relaxed all but the semiconductor's middle in r²SCAN (PAW, 480 eV). A barrier joins r²SCAN's Fermi level to the bulk's HSE06 band edges through the electrostatic potential in that middle, with spin–orbit coupling in the valence edge. It and the interface energy are means of the cell's two interfaces. The interface energy is against the bulk semiconductor and the strained contact, whose strain energy is the learned potential's, at the chemical potentials given, which are in the middle of any range that is left free, and against the pure element for any added atoms. That with no reservoir has each cell at the potentials that favour it least, of those that the two crystals allow. A relaxation has settled once its forces are under 0.12 eV/Å and the next step promises under 0.03 eV, or once they are under 0.35 eV/Å and two steps have gained under 0.03 eV.", "check_against_measurements": {"summary": "This method failed its comparison with measurements on such contacts. Against published electron barriers of 13 contacts on GaN and AlN, it was 1.16 eV off (root mean square), though studies of n-type and p-type layers differ by more than that among themselves. Within one study, the difference between two contacts was 1.00 eV off, which is worse than the 0.42 eV of predicting none. AlGaN₂, BN, most compounds and interface energies are unchecked. That comparison came before the search was made to favour stoichiometric faces, and a rerun of most of its cases was still worse than predicting none. The calculated gaps of GaN and AlN are 3.15 and 5.61 eV, against a measured 3.43 (Liu et al., MRS Proceedings) and 6.02 (Physical Review B 82, 075208, 2010). So these values are this method's, and aren't known to be a real contact's.", "properties": {}}, "notes": ["every interface is clean and at 0 K; the search lets the outer 3 to 4 Å of each crystal mix, which for a reactive metal can take up most or all of the contact, as that may be only 11 Å thick", "the search is short and can miss the lowest arrangement, and the barriers have no image lowering or band bending", "the k-mesh is shifted to leave out the zone's centre, so states at a band's very edge aren't sampled; a negative barrier means that the Fermi level lies in the band, and its size is rough", "VASP supplied the band edges' small steps from the k-mesh to the true extrema, and the spin–orbit shift", "in choosing the cells, any more or less N than a stoichiometric face has was priced at whichever end of the semiconductor's range of chemical potentials favours it least"], "electron_barrier_eV": 2.89, "hole_barrier_eV": 2.72, "hse06_band_gap_eV": 5.61, "interface_energy_J_per_m2": 2.82, "interface_energy_with_no_reservoir_J_per_m2": 2.89, "values_are": "means over the cells", "cells_without_a_result": 0, "barrier_standard_error_eV": 0.14, "barrier_standard_error_is": "from the 0.27 eV by which such a contact's cells usually scatter", "chemical_potentials_against_the_elements_eV": {"Al": -1.63, "N": -1.63, "V": -0.34, "Ni": -0.17}, "cells": [{"contact_face": "(001)", "contact_strains_percent": [5.4, -5.2], "area_angstrom2": 61.8, "formula": "Al72N72Ni56V28", "electron_barrier_eV": 3.12, "hole_barrier_eV": 2.49, "interface_energy_J_per_m2": 2.78, "k_mesh": [4, 4, 1], "largest_force_eV_per_angstrom": 0.069, "relaxation_settled": true, "thickest_mixed_layer_angstrom": 0.0, "contact_atoms": 84, "contact_atoms_over_3.6_angstrom_from_the_semiconductors": 58, "structure_from_the_learned_potential": {"lattice_angstrom": [[-6.212, 0.0, 0.0], [-3.106, -9.947, 0.0], [-1.78, -4.615, 39.967]], "species": ["Ni", "Ni", "Ni", "Ni", "Ni", "Ni", "Ni", "V", "V", "V", "V", "V", "V", "V", "Ni", "Ni", "Ni", "Ni", "Ni", "Ni", "Ni", "N", "Al", "Al", "Al", "N", "N", "N", "Al", "Al", "Al", "Al", "N", "N", "N", "N", "Al", "N", "N", "N", "Al", "Al", "Al", "Al", "N", "N", "N", "N", "Al", "N", "Al", "Al", "Al", "Al", "N", "Al", "N", "Al", "N", "Al", "N", "Al", "N", "Al", "N", "Al", "N", "Al", "N", "Al", "N", "Al", "N", "Al", "N", "Al", "N", "Al", "N", "Al", "N", "Al", "N", "Al", "N", "Al", "N", "Al", "N", "Al", "N", "Al", "N", "Al", "N", "Al", "N", "Al", "N", "Al", "N", "Al", "N", "Al", "N", "Al", "N", "Al", "N", "Al", "N", "Al", "N", "Al", "N", "Al", "N", "Al", "N", "Al", "N", "Al", "N", "Al", "N", "Al", "N", "Al", "N", "Al", "N", "Al", "N", "Al", "Al", "Al", "N", "Al", "N", "N", "N", "N", "Al", "Al", "Al", "Al", "N", "N", "N", "Al", "N", "N", "N", "N", "Al", "Al", "Al", "Al", "N", "N", "N", "Al", "Al", "Al", "N", "Ni", "Ni", "Ni", "Ni", "Ni", "Ni", "Ni", "V", "V", "V", "V", "V", "V", "V", "Ni", "Ni", "Ni", "Ni", "Ni", "Ni", "Ni", "Ni", "Ni", "Ni", "Ni", "Ni", "Ni", "Ni", "V", "V", "V", "V", "V", "V", "V", "Ni", "Ni", "Ni", "Ni", "Ni", "Ni", "Ni", "Ni", "Ni", "Ni", "Ni", "Ni", "Ni", "Ni", "V", "V", "V", "V", "V", "V", "V", "Ni", "Ni", "Ni", "Ni", "Ni", "Ni", "Ni"], "cartesian_positions_angstrom": [[-7.667, -4.916, -15.628], [-8.109, -9.117, -15.593], [-0.951, -0.703, -15.551], [-3.206, -2.114, -15.547], [-5.458, -3.426, -15.542], [-5.879, -7.739, -15.512], [-3.664, -6.389, -15.494], [-1.278, -2.872, -14.405], [-7.827, -6.98, -14.38], [-5.051, -1.213, -14.337], [-3.988, -8.613, -14.252], [-3.585, -4.269, -14.249], [-6.045, -9.876, -14.244], [-5.59, -5.512, -14.231], [-7.726, -4.839, -13.177], [-8.102, -9.026, -13.106], [-0.792, -0.956, -13.064], [-3.163, -2.148, -13.016], [-3.464, -6.605, -12.995], [-5.675, -3.183, -12.953], [-5.986, -7.579, -12.954], [-6.239, -1.887, -11.32], [-3.083, 0.04, -11.279], [-6.204, -4.992, -11.201], [-3.098, -4.932, -11.159], [-6.192, -6.868, -11.168], [-3.112, -1.847, -11.155], [-3.118, -6.809, -11.124], [-6.195, 0.024, -11.1], [-4.678, -2.455, -10.359], [-1.553, -2.481, -10.355], [-7.759, -7.438, -10.334], [-7.734, -9.333, -10.312], [-4.666, -4.344, -10.313], [-4.659, -9.339, -10.298], [-1.538, -4.361, -10.292], [-4.654, -7.45, -10.297], [-4.674, -1.883, -8.551], [-1.548, -1.889, -8.55], [-7.763, -6.864, -8.526], [-4.648, 0.009, -8.497], [-4.662, -4.962, -8.5], [-1.56, 0.003, -8.498], [-7.763, -4.969, -8.493], [-4.661, -6.856, -8.51], [-3.105, -9.348, -7.628], [-3.109, -4.37, -7.625], [-6.212, -4.371, -7.618], [-3.109, -2.472, -7.64], [-6.21, -9.347, -7.616], [-6.216, -2.474, -7.627], [-3.104, -7.446, -7.618], [-6.213, -7.446, -7.615], [-3.106, -4.959, -5.822], [-3.105, -6.858, -5.832], [-6.211, -4.96, -5.82], [-6.213, -6.858, -5.829], [-3.105, -9.934, -5.824], [-6.212, -1.885, -5.837], [-6.211, -9.936, -5.818], [-3.107, -1.887, -5.844], [-4.659, -7.446, -4.931], [-4.659, -9.345, -4.931], [-7.765, -7.446, -4.931], [-7.765, -9.345, -4.931], [-1.553, -2.472, -4.931], [-1.553, -4.371, -4.931], [-4.659, -2.472, -4.931], [-4.659, -4.371, -4.931], [-1.553, -4.959, -3.138], [-7.765, -6.858, -3.138], [-4.659, -4.959, -3.138], [-4.659, -6.858, -3.138], [-7.765, -9.932, -3.138], [-4.659, -1.885, -3.138], [-4.659, -9.932, -3.138], [-1.553, -1.885, -3.138], [-3.106, -7.446, -2.242], [-3.106, -9.345, -2.242], [-6.212, -7.446, -2.242], [-6.212, -9.345, -2.242], [-6.212, -2.472, -2.242], [-6.212, -4.371, -2.242], [-3.106, -2.472, -2.242], [-3.106, -4.371, -2.242], [-6.212, -4.959, -0.448], [-6.212, -6.858, -0.448], [-3.106, -4.959, -0.448], [-3.106, -6.858, -0.448], [-6.212, -9.932, -0.448], [-3.106, -1.885, -0.448], [-3.106, -9.932, -0.448], [-6.212, -1.885, -0.448], [-7.765, -7.446, 0.448], [-7.765, -9.345, 0.448], [-4.659, -7.446, 0.448], [-4.659, -9.345, 0.448], [-4.659, -2.472, 0.448], [-4.659, -4.371, 0.448], [-1.553, -2.472, 0.448], [-1.553, -4.371, 0.448], [-4.659, -4.959, 2.242], [-4.659, -6.858, 2.242], [-1.553, -4.959, 2.242], [-7.765, -6.858, 2.242], [-4.659, -9.932, 2.242], [-1.553, -1.885, 2.242], [-7.765, -9.932, 2.242], [-4.659, -1.885, 2.242], [-6.212, -7.446, 3.138], [-6.212, -9.345, 3.138], [-3.106, -7.446, 3.138], [-3.106, -9.345, 3.138], [-3.106, -2.472, 3.138], [-3.106, -4.371, 3.138], [-6.212, -2.472, 3.138], [-6.212, -4.371, 3.138], [-3.106, -4.959, 4.931], [-3.106, -6.858, 4.931], [-6.212, -4.959, 4.931], [-6.212, -6.858, 4.931], [-3.106, -9.932, 4.931], [-6.212, -1.885, 4.931], [-6.212, -9.932, 4.931], [-3.106, -1.885, 4.931], [-4.659, -7.444, 5.822], [-4.658, -9.344, 5.831], [-7.764, -7.446, 5.82], [-7.766, -9.344, 5.829], [-1.552, -2.473, 5.824], [-1.554, -4.371, 5.837], [-4.658, -2.475, 5.818], [-4.66, -4.373, 5.844], [-4.658, 0.016, 7.614], [-1.549, 0.016, 7.618], [-7.767, -4.959, 7.627], [-4.655, -1.885, 7.616], [-4.66, -4.957, 7.64], [-7.762, -6.856, 7.618], [-4.659, -6.854, 7.624], [-1.549, -1.885, 7.628], [-6.212, -9.34, 8.509], [-3.102, -7.453, 8.493], [-3.111, -2.482, 8.498], [-6.212, -7.446, 8.5], [-6.198, -2.476, 8.497], [-3.102, -9.348, 8.525], [-3.099, -4.372, 8.55], [-6.225, -4.368, 8.551], [-3.098, 0.013, 10.297], [-3.086, -6.843, 10.292], [-3.101, -1.875, 10.298], [-6.214, -6.827, 10.313], [-6.177, -1.87, 10.313], [-6.203, 0.025, 10.333], [-3.102, -4.963, 10.356], [-6.228, -4.939, 10.36], [-1.533, -2.459, 11.1], [-4.667, -9.293, 11.122], [-4.662, -4.328, 11.154], [-7.742, -9.351, 11.166], [-4.647, -7.416, 11.157], [-7.751, -7.475, 11.198], [-4.631, -2.442, 11.278], [-1.577, -4.371, 11.321], [-7.228, -5.664, 12.956], [-4.436, -0.107, 12.956], [-5.018, -9.085, 12.994], [-4.72, -4.622, 13.016], [-2.346, -3.44, 13.065], [-6.553, -1.561, 13.106], [-3.058, -7.332, 13.178], [-7.137, -7.99, 14.23], [-4.494, -2.408, 14.243], [-5.134, -6.748, 14.246], [-2.439, -1.15, 14.249], [-6.608, -3.694, 14.338], [-3.173, -9.467, 14.382], [-2.839, -5.357, 14.406], [-5.218, -8.871, 15.494], [-4.328, -0.272, 15.511], [-7.014, -5.908, 15.54], [-4.764, -4.592, 15.55], [-2.51, -3.186, 15.551], [-6.56, -1.653, 15.593], [-3.006, -7.402, 15.625], [-3.217, -9.515, 16.841], [-2.362, -1.022, 16.801], [-4.536, -2.429, 16.781], [-2.784, -5.268, 16.858], [-6.737, -3.819, 16.827], [-5.025, -6.712, 16.794], [-7.189, -8.092, 16.782], [-6.542, -1.709, 18.089], [-2.554, -3.132, 18.089], [-4.775, -4.56, 18.094], [-2.998, -7.395, 18.103], [-6.988, -5.975, 18.083], [-5.224, -8.827, 18.073], [-4.329, -0.294, 18.072], [-3.22, -9.528, 19.344], [-2.336, -1.003, 19.339], [-4.55, -2.425, 19.339], [-2.776, -5.258, 19.355], [-6.77, -3.844, 19.346], [-4.997, -6.691, 19.339], [-7.21, -8.113, 19.335], [-6.55, -1.713, 20.619], [-2.557, -3.129, 20.632], [-4.773, -4.555, 20.634], [-2.995, -7.394, 20.615], [-6.988, -5.978, 20.62], [-5.22, -8.823, 20.624], [-4.328, -0.296, 20.628], [-6.765, -3.84, 21.879], [-2.774, -5.264, 21.882], [-4.995, -6.693, 21.874], [-3.222, -9.529, 21.861], [-7.21, -8.107, 21.879], [-2.343, -1.01, 21.89], [-4.554, -2.425, 21.894], [-6.548, -1.698, 23.125], [-2.586, -3.153, 23.166], [-4.759, -4.564, 23.188], [-3.005, -7.401, 23.107], [-6.957, -5.953, 23.14], [-5.251, -8.846, 23.168], [-4.31, -0.279, 23.184]]}, "structure_relaxed_in_r2scan": {"lattice_angstrom": [[-6.212, 0.0, 0.0], [-3.106, -9.947, 0.0], [-1.772, -4.612, 40.003]], "species": ["Ni", "Ni", "Ni", "Ni", "Ni", "Ni", "Ni", "V", "V", "V", "V", "V", "V", "V", "Ni", "Ni", "Ni", "Ni", "Ni", "Ni", "Ni", "N", "Al", "Al", "Al", "N", "N", "N", "Al", "Al", "Al", "Al", "N", "N", "N", "N", "Al", "N", "N", "N", "Al", "Al", "Al", "Al", "N", "N", "N", "N", "Al", "N", "Al", "Al", "Al", "Al", "N", "Al", "N", "Al", "N", "Al", "N", "Al", "N", "Al", "N", "Al", "N", "Al", "N", "Al", "N", "Al", "N", "Al", "N", "Al", "N", "Al", "N", "Al", "N", "Al", "N", "Al", "N", "Al", "N", "Al", "N", "Al", "N", "Al", "N", "Al", "N", "Al", "N", "Al", "N", "Al", "N", "Al", "N", "Al", "N", "Al", "N", "Al", "N", "Al", "N", "Al", "N", "Al", "N", "Al", "N", "Al", "N", "Al", "N", "Al", "N", "Al", "N", "Al", "N", "Al", "N", "Al", "N", "Al", "N", "Al", "Al", "Al", "N", "Al", "N", "N", "N", "N", "Al", "Al", "Al", "Al", "N", "N", "N", "Al", "N", "N", "N", "N", "Al", "Al", "Al", "Al", "N", "N", "N", "Al", "Al", "Al", "N", "Ni", "Ni", "Ni", "Ni", "Ni", "Ni", "Ni", "V", "V", "V", "V", "V", "V", "V", "Ni", "Ni", "Ni", "Ni", "Ni", "Ni", "Ni", "Ni", "Ni", "Ni", "Ni", "Ni", "Ni", "Ni", "V", "V", "V", "V", "V", "V", "V", "Ni", "Ni", "Ni", "Ni", "Ni", "Ni", "Ni", "Ni", "Ni", "Ni", "Ni", "Ni", "Ni", "Ni", "V", "V", "V", "V", "V", "V", "V", "Ni", "Ni", "Ni", "Ni", "Ni", "Ni", "Ni"], "cartesian_positions_angstrom": [[-7.676, -4.935, -15.63], [-8.113, -9.089, -15.595], [-0.942, -0.754, -15.547], [-3.22, -2.126, -15.556], [-5.48, -3.371, -15.545], [-5.888, -7.71, -15.528], [-3.659, -6.439, -15.506], [-1.322, -2.912, -14.403], [-7.826, -6.985, -14.385], [-5.036, -1.187, -14.352], [-4.025, -8.632, -14.254], [-3.59, -4.288, -14.25], [-6.034, -9.87, -14.261], [-5.552, -5.49, -14.264], [-7.69, -4.866, -13.18], [-8.126, -9.018, -13.129], [-0.791, -0.987, -13.071], [-3.169, -2.129, -13.006], [-3.44, -6.634, -12.99], [-5.689, -3.171, -12.971], [-6.009, -7.539, -12.95], [-6.236, -1.874, -11.312], [-3.084, 0.046, -11.295], [-6.188, -4.987, -11.205], [-3.096, -4.912, -11.186], [-6.192, -6.859, -11.146], [-3.111, -1.838, -11.144], [-3.119, -6.792, -11.11], [-6.197, 0.047, -11.125], [-4.679, -2.447, -10.363], [-1.548, -2.475, -10.363], [-7.763, -7.428, -10.337], [-7.738, -9.323, -10.305], [-4.658, -4.334, -10.305], [-4.659, -9.334, -10.294], [-1.532, -4.353, -10.288], [-4.652, -7.449, -10.3], [-4.673, -1.877, -8.544], [-1.547, -1.886, -8.543], [-7.763, -6.858, -8.516], [-4.649, 0.016, -8.511], [-4.657, -4.956, -8.514], [-1.559, 0.007, -8.512], [-7.762, -4.964, -8.506], [-4.659, -6.852, -8.503], [-3.105, -9.345, -7.624], [-3.106, -4.367, -7.62], [-6.209, -4.369, -7.616], [-3.108, -2.47, -7.647], [-6.21, -9.346, -7.613], [-6.215, -2.472, -7.632], [-3.104, -7.444, -7.623], [-6.213, -7.444, -7.621], [-3.106, -4.958, -5.829], [-3.105, -6.858, -5.826], [-6.211, -4.96, -5.827], [-6.212, -6.858, -5.825], [-3.106, -9.934, -5.83], [-6.212, -1.885, -5.833], [-6.212, -9.936, -5.826], [-3.107, -1.887, -5.84], [-4.659, -7.446, -4.931], [-4.659, -9.345, -4.931], [-7.765, -7.446, -4.931], [-7.765, -9.345, -4.931], [-1.553, -2.472, -4.931], [-1.553, -4.371, -4.931], [-4.659, -2.472, -4.931], [-4.659, -4.371, -4.931], [-1.553, -4.959, -3.138], [-7.765, -6.858, -3.138], [-4.659, -4.959, -3.138], [-4.659, -6.858, -3.138], [-7.765, -9.932, -3.138], [-4.659, -1.885, -3.138], [-4.659, -9.932, -3.138], [-1.553, -1.885, -3.138], [-3.106, -7.446, -2.242], [-3.106, -9.345, -2.242], [-6.212, -7.446, -2.242], [-6.212, -9.345, -2.242], [-6.212, -2.472, -2.242], [-6.212, -4.371, -2.242], [-3.106, -2.472, -2.242], [-3.106, -4.371, -2.242], [-6.212, -4.959, -0.448], [-6.212, -6.858, -0.448], [-3.106, -4.959, -0.448], [-3.106, -6.858, -0.448], [-6.212, -9.932, -0.448], [-3.106, -1.885, -0.448], [-3.106, -9.932, -0.448], [-6.212, -1.885, -0.448], [-7.765, -7.446, 0.448], [-7.765, -9.345, 0.448], [-4.659, -7.446, 0.448], [-4.659, -9.345, 0.448], [-4.659, -2.472, 0.448], [-4.659, -4.371, 0.448], [-1.553, -2.472, 0.448], [-1.553, -4.371, 0.448], [-4.659, -4.959, 2.242], [-4.659, -6.858, 2.242], [-1.553, -4.959, 2.242], [-7.765, -6.858, 2.242], [-4.659, -9.932, 2.242], [-1.553, -1.885, 2.242], [-7.765, -9.932, 2.242], [-4.659, -1.885, 2.242], [-6.212, -7.446, 3.138], [-6.212, -9.345, 3.138], [-3.106, -7.446, 3.138], [-3.106, -9.345, 3.138], [-3.106, -2.472, 3.138], [-3.106, -4.371, 3.138], [-6.212, -2.472, 3.138], [-6.212, -4.371, 3.138], [-3.106, -4.959, 4.931], [-3.106, -6.858, 4.931], [-6.212, -4.959, 4.931], [-6.212, -6.858, 4.931], [-3.106, -9.932, 4.931], [-6.212, -1.885, 4.931], [-6.212, -9.932, 4.931], [-3.106, -1.885, 4.931], [-4.659, -7.445, 5.829], [-4.658, -9.344, 5.825], [-7.764, -7.447, 5.827], [-7.765, -9.345, 5.824], [-1.553, -2.473, 5.83], [-1.553, -4.371, 5.832], [-4.659, -2.476, 5.826], [-4.66, -4.373, 5.839], [-4.659, 0.016, 7.62], [-1.55, 0.016, 7.621], [-7.768, -4.959, 7.631], [-4.657, -1.885, 7.613], [-4.661, -4.957, 7.646], [-7.762, -6.856, 7.616], [-4.658, -6.854, 7.62], [-1.551, -1.885, 7.624], [-6.212, -9.339, 8.502], [-3.103, -7.451, 8.506], [-3.112, -2.48, 8.511], [-6.21, -7.444, 8.513], [-6.202, -2.472, 8.51], [-3.104, -9.345, 8.515], [-3.1, -4.373, 8.542], [-6.226, -4.364, 8.544], [-3.099, 0.011, 10.299], [-3.085, -6.84, 10.287], [-3.105, -1.874, 10.292], [-6.21, -6.821, 10.303], [-6.185, -1.863, 10.303], [-6.21, 0.032, 10.335], [-3.102, -4.961, 10.362], [-6.232, -4.934, 10.362], [-1.537, -2.439, 11.124], [-4.672, -9.278, 11.108], [-4.664, -4.324, 11.142], [-7.745, -9.345, 11.143], [-4.65, -7.398, 11.185], [-7.741, -7.473, 11.204], [-4.637, -2.439, 11.294], [-1.577, -4.36, 11.31], [-7.242, -5.654, 12.968], [-4.455, -0.075, 12.948], [-4.992, -9.118, 12.988], [-4.724, -4.612, 13.004], [-2.346, -3.471, 13.07], [-6.573, -1.554, 13.126], [-3.03, -7.35, 13.177], [-7.102, -7.973, 14.258], [-4.481, -2.405, 14.258], [-5.141, -6.77, 14.249], [-2.471, -1.168, 14.252], [-6.59, -3.67, 14.349], [-3.164, -9.469, 14.381], [-2.876, -5.395, 14.401], [-5.208, -8.923, 15.503], [-4.332, -0.245, 15.524], [-7.032, -5.853, 15.54], [-4.774, -4.607, 15.554], [-2.496, -3.236, 15.546], [-6.56, -1.624, 15.591], [-3.012, -7.419, 15.627], [-3.217, -9.502, 16.859], [-2.364, -1.075, 16.822], [-4.531, -2.434, 16.782], [-2.807, -5.299, 16.871], [-6.73, -3.771, 16.846], [-5.033, -6.739, 16.798], [-7.189, -8.06, 16.799], [-6.516, -1.676, 18.101], [-2.566, -3.17, 18.101], [-4.789, -4.575, 18.106], [-3.006, -7.402, 18.109], [-6.973, -5.932, 18.088], [-5.258, -8.869, 18.088], [-4.315, -0.274, 18.086], [-3.23, -9.514, 19.36], [-2.34, -1.05, 19.36], [-4.542, -2.423, 19.363], [-2.785, -5.286, 19.371], [-6.761, -3.806, 19.361], [-5.001, -6.724, 19.357], [-7.214, -8.071, 19.354], [-6.544, -1.691, 20.633], [-2.552, -3.176, 20.65], [-4.774, -4.562, 20.646], [-3.002, -7.408, 20.635], [-6.982, -5.936, 20.629], [-5.234, -8.86, 20.64], [-4.334, -0.263, 20.636], [-6.736, -3.805, 21.902], [-2.786, -5.297, 21.904], [-5.01, -6.71, 21.894], [-3.232, -9.529, 21.886], [-7.196, -8.064, 21.904], [-2.372, -1.052, 21.91], [-4.534, -2.406, 21.915], [-6.546, -1.683, 23.139], [-2.583, -3.202, 23.183], [-4.75, -4.566, 23.22], [-3.025, -7.429, 23.13], [-6.947, -5.903, 23.151], [-5.257, -8.868, 23.199], [-4.308, -0.242, 23.196]]}}, {"contact_face": "(011)", "contact_strains_percent": [4.6, -5.4], "area_angstrom2": 61.8, "formula": "Al72N72Ni56V27", "electron_barrier_eV": 2.68, "hole_barrier_eV": 2.93, "interface_energy_J_per_m2": 2.8, "k_mesh": [6, 2, 1], "largest_force_eV_per_angstrom": 0.073, "relaxation_settled": true, "thickest_mixed_layer_angstrom": 0.0, "contact_atoms": 83, "contact_atoms_over_3.6_angstrom_from_the_semiconductors": 60, "structure_from_the_learned_potential": {"lattice_angstrom": [[0.0, 4.974, 0.0], [-12.424, 0.0, 0.0], [-0.379, 1.171, 39.662]], "species": ["V", "V", "V", "V", "V", "V", "Ni", "Ni", "Ni", "Ni", "Ni", "Ni", "Ni", "Ni", "Ni", "Ni", "Ni", "Ni", "Ni", "Ni", "V", "V", "V", "Al", "Al", "N", "N", "N", "Al", "Al", "N", "N", "Al", "N", "Al", "Al", "N", "N", "Al", "N", "N", "Al", "Al", "N", "Al", "Al", "N", "N", "N", "N", "Al", "Al", "Al", "N", "Al", "Al", "N", "Al", "N", "Al", "N", "Al", "N", "Al", "N", "Al", "N", "Al", "N", "Al", "N", "Al", "N", "Al", "N", "Al", "N", "Al", "N", "Al", "N", "Al", "N", "Al", "N", "Al", "N", "Al", "N", "Al", "N", "Al", "N", "Al", "N", "Al", "N", "Al", "N", "Al", "N", "Al", "N", "Al", "N", "Al", "N", "Al", "N", "Al", "N", "Al", "N", "Al", "N", "Al", "N", "Al", "N", "Al", "N", "Al", "N", "Al", "N", "Al", "N", "Al", "N", "Al", "N", "Al", "N", "Al", "N", "Al", "Al", "N", "Al", "Al", "N", "N", "N", "Al", "Al", "Al", "N", "N", "Al", "N", "N", "N", "N", "N", "Al", "Al", "N", "Al", "Al", "Al", "N", "Al", "Al", "N", "N", "Al", "N", "Ni", "Ni", "Ni", "Ni", "Ni", "Ni", "V", "V", "V", "V", "V", "V", "Ni", "Ni", "Ni", "Ni", "Ni", "Ni", "Ni", "Ni", "Ni", "Ni", "Ni", "Ni", "V", "V", "V", "V", "V", "V", "Ni", "Ni", "Ni", "Ni", "Ni", "Ni", "Ni", "Ni", "Ni", "Ni", "Ni", "Ni", "V", "V", "V", "V", "V", "V", "Ni", "Ni", "Ni", "Ni", "Ni", "Ni", "Ni", "Ni", "Ni", "Ni", "Ni", "Ni"], "cartesian_positions_angstrom": [[-5.129, 4.47, -15.985], [-0.955, 3.161, -16.243], [-0.969, 0.666, -16.236], [-5.116, 1.976, -15.95], [-9.282, 3.152, -15.747], [-9.293, 0.68, -15.704], [-3.114, 3.253, -15.076], [-11.439, 4.371, -15.293], [-11.426, 1.935, -15.288], [-7.295, 4.388, -14.834], [-7.268, 1.967, -14.806], [-3.165, 0.71, -14.988], [-5.345, 3.282, -13.81], [-1.243, 1.911, -14.058], [-1.245, 4.4, -14.02], [-9.643, 4.392, -13.605], [-5.284, 0.771, -13.666], [-11.724, 0.646, -13.362], [-7.667, 0.642, -12.967], [-9.632, 1.909, -13.514], [-3.38, 2.268, -13.086], [-11.888, 3.096, -13.086], [-7.623, 3.128, -12.725], [-3.151, 4.973, -11.35], [-9.295, 0.055, -11.19], [-3.153, 3.06, -11.321], [-9.215, 3.112, -11.23], [-6.333, 3.117, -11.186], [-6.26, 0.042, -11.18], [-12.388, 5.05, -11.217], [-12.348, 3.124, -11.218], [-1.584, 0.592, -10.408], [-4.726, 2.497, -10.37], [-4.67, 0.595, -10.362], [-1.547, 2.497, -10.418], [-10.788, 2.508, -10.328], [-7.778, 0.623, -10.19], [-10.84, 0.627, -10.277], [-7.784, 2.479, -10.157], [-4.672, 3.078, -8.579], [-1.558, 3.076, -8.615], [-1.564, 4.98, -8.562], [-4.659, 4.979, -8.526], [-10.851, 3.09, -8.539], [-7.769, 4.975, -8.423], [-10.863, 4.986, -8.488], [-7.769, 3.092, -8.428], [-0.02, 0.598, -7.653], [-3.104, 0.594, -7.657], [-6.191, 0.599, -7.61], [-3.103, 2.497, -7.662], [-0.008, 2.501, -7.655], [-6.191, 2.493, -7.593], [-9.329, 0.604, -7.584], [-9.335, 2.494, -7.574], [-6.205, 0.012, -5.808], [-6.205, 3.091, -5.823], [-3.104, 0.015, -5.836], [-3.106, 3.084, -5.865], [-0.004, 0.016, -5.834], [-0.003, 3.086, -5.859], [-9.322, 0.01, -5.796], [-9.322, 3.092, -5.81], [-7.765, 2.501, -4.931], [-7.765, 0.602, -4.931], [-4.659, 2.501, -4.931], [-4.659, 0.602, -4.931], [-1.553, 2.501, -4.931], [-1.553, 0.602, -4.931], [-10.871, 2.501, -4.931], [-10.871, 0.602, -4.931], [-4.659, 0.014, -3.138], [-4.659, 3.089, -3.138], [-1.553, 0.014, -3.138], [-1.553, 3.089, -3.138], [-10.871, 0.014, -3.138], [-10.871, 3.089, -3.138], [-7.765, 0.014, -3.138], [-7.765, 3.089, -3.138], [-6.212, 2.501, -2.242], [-6.212, 0.602, -2.242], [-3.106, 2.501, -2.242], [-3.106, 0.602, -2.242], [0.0, 2.501, -2.242], [0.0, 0.602, -2.242], [-9.318, 2.501, -2.242], [-9.318, 0.602, -2.242], [-3.106, 0.014, -0.448], [-3.106, 3.089, -0.448], [0.0, 0.014, -0.448], [0.0, 3.089, -0.448], [-9.318, 0.014, -0.448], [-9.318, 3.089, -0.448], [-6.212, 0.014, -0.448], [-6.212, 3.089, -0.448], [-4.659, 2.501, 0.448], [-4.659, 0.602, 0.448], [-1.553, 2.501, 0.448], [-1.553, 0.602, 0.448], [-10.871, 2.501, 0.448], [-10.871, 0.602, 0.448], [-7.765, 2.501, 0.448], [-7.765, 0.602, 0.448], [-1.553, 0.014, 2.242], [-1.553, 3.089, 2.242], [-10.871, 0.014, 2.242], [-10.871, 3.089, 2.242], [-7.765, 0.014, 2.242], [-7.765, 3.089, 2.242], [-4.659, 0.014, 2.242], [-4.659, 3.089, 2.242], [-3.106, 2.501, 3.138], [-3.106, 0.602, 3.138], [0.0, 2.501, 3.138], [0.0, 0.602, 3.138], [-9.318, 2.501, 3.138], [-9.318, 0.602, 3.138], [-6.212, 2.501, 3.138], [-6.212, 0.602, 3.138], [0.0, 0.014, 4.931], [0.0, 3.089, 4.931], [-9.318, 0.014, 4.931], [-9.318, 3.089, 4.931], [-6.212, 0.014, 4.931], [-6.212, 3.089, 4.931], [-3.106, 0.014, 4.931], [-3.106, 3.089, 4.931], [-1.548, 2.5, 5.814], [-1.553, 0.601, 5.844], [-10.875, 2.5, 5.819], [-10.874, 0.6, 5.841], [-7.765, 2.5, 5.812], [-7.764, 0.603, 5.841], [-4.659, 2.5, 5.812], [-4.657, 0.602, 5.843], [-1.55, 4.983, 7.631], [-7.762, 4.991, 7.634], [-1.537, 3.086, 7.616], [-10.876, 4.983, 7.629], [-4.653, 4.989, 7.634], [-4.653, 3.09, 7.611], [-7.766, 3.092, 7.605], [-10.888, 3.085, 7.624], [-9.321, 2.493, 8.47], [-6.217, 2.501, 8.468], [-3.091, 2.494, 8.462], [-0.007, 0.593, 8.568], [-3.097, 0.602, 8.562], [-0.004, 2.488, 8.517], [-9.33, 0.601, 8.534], [-6.197, 0.608, 8.557], [-3.082, 3.106, 10.241], [-9.318, 3.106, 10.247], [-6.22, 3.117, 10.261], [-0.004, 4.968, 10.351], [-3.07, 4.988, 10.365], [-0.017, 3.084, 10.354], [-9.322, 4.983, 10.336], [-6.206, 5.005, 10.376], [-7.77, 2.505, 11.129], [-10.848, 0.601, 11.294], [-4.658, 2.553, 11.04], [-10.816, 2.507, 11.174], [-4.617, 0.618, 11.307], [-1.561, 0.595, 11.348], [-1.624, 2.467, 11.218], [-7.772, 0.638, 11.149], [-12.346, 0.721, 12.709], [-4.417, 4.279, 12.877], [-8.369, 3.126, 13.292], [-8.184, 0.626, 13.024], [-12.492, 3.204, 12.843], [-4.327, 1.721, 13.076], [-2.154, 0.569, 13.518], [-6.432, 1.892, 14.226], [-10.439, 4.433, 13.549], [-6.42, -0.62, 14.19], [-10.474, 1.936, 13.769], [-2.314, 3.069, 13.982], [-12.713, 4.406, 14.843], [-0.311, 1.87, 14.843], [-8.629, 1.86, 15.349], [-4.477, 3.088, 15.07], [-4.454, 0.566, 15.136], [-8.645, -0.569, 15.313], [-2.505, 4.348, 15.998], [-10.756, 3.144, 15.789], [-10.753, 0.638, 15.809], [-6.695, 3.122, 16.295], [-6.685, 0.625, 16.305], [-2.515, 1.834, 15.998], [-4.715, 1.855, 17.254], [-4.711, 4.341, 17.27], [-8.894, 3.125, 17.481], [-0.559, 3.118, 16.972], [-8.891, 0.633, 17.501], [-0.556, 0.63, 16.996], [-6.928, 1.876, 18.436], [-6.93, -0.612, 18.44], [-11.025, 4.365, 17.972], [-2.749, 3.099, 18.157], [-11.024, 1.882, 17.962], [-2.753, 0.612, 18.173], [-9.149, 1.874, 19.618], [-9.149, -0.615, 19.621], [-0.819, 4.347, 19.151], [-4.986, 3.112, 19.399], [-0.816, 1.864, 19.147], [-4.989, 0.626, 19.405], [-3.021, 1.867, 20.325], [-3.023, 4.348, 20.333], [-7.194, 3.119, 20.586], [-11.285, 3.112, 20.105], [-7.193, 0.632, 20.594], [-11.282, 0.626, 20.104], [-5.239, 1.884, 21.54], [-5.235, -0.612, 21.544], [-9.423, 3.105, 21.783], [-1.06, 3.097, 21.295], [-9.42, 0.621, 21.783], [-1.055, 0.615, 21.29], [-7.477, 1.88, 22.723], [-7.47, -0.615, 22.715], [-11.532, 4.344, 22.236], [-3.299, 3.106, 22.501], [-11.529, 1.856, 22.239], [-3.292, 0.639, 22.465]]}, "structure_relaxed_in_r2scan": {"lattice_angstrom": [[0.0, 4.974, 0.0], [-12.424, 0.0, 0.0], [-0.355, 1.157, 39.759]], "species": ["V", "V", "V", "V", "V", "V", "Ni", "Ni", "Ni", "Ni", "Ni", "Ni", "Ni", "Ni", "Ni", "Ni", "Ni", "Ni", "Ni", "Ni", "V", "V", "V", "Al", "Al", "N", "N", "N", "Al", "Al", "N", "N", "Al", "N", "Al", "Al", "N", "N", "Al", "N", "N", "Al", "Al", "N", "Al", "Al", "N", "N", "N", "N", "Al", "Al", "Al", "N", "Al", "Al", "N", "Al", "N", "Al", "N", "Al", "N", "Al", "N", "Al", "N", "Al", "N", "Al", "N", "Al", "N", "Al", "N", "Al", "N", "Al", "N", "Al", "N", "Al", "N", "Al", "N", "Al", "N", "Al", "N", "Al", "N", "Al", "N", "Al", "N", "Al", "N", "Al", "N", "Al", "N", "Al", "N", "Al", "N", "Al", "N", "Al", "N", "Al", "N", "Al", "N", "Al", "N", "Al", "N", "Al", "N", "Al", "N", "Al", "N", "Al", "N", "Al", "N", "Al", "N", "Al", "N", "Al", "N", "Al", "N", "Al", "Al", "N", "Al", "Al", "N", "N", "N", "Al", "Al", "Al", "N", "N", "Al", "N", "N", "N", "N", "N", "Al", "Al", "N", "Al", "Al", "Al", "N", "Al", "Al", "N", "N", "Al", "N", "Ni", "Ni", "Ni", "Ni", "Ni", "Ni", "V", "V", "V", "V", "V", "V", "Ni", "Ni", "Ni", "Ni", "Ni", "Ni", "Ni", "Ni", "Ni", "Ni", "Ni", "Ni", "V", "V", "V", "V", "V", "V", "Ni", "Ni", "Ni", "Ni", "Ni", "Ni", "Ni", "Ni", "Ni", "Ni", "Ni", "Ni", "V", "V", "V", "V", "V", "V", "Ni", "Ni", "Ni", "Ni", "Ni", "Ni", "Ni", "Ni", "Ni", "Ni", "Ni", "Ni"], "cartesian_positions_angstrom": [[-5.105, 4.47, -16.02], [-0.929, 3.181, -16.245], [-0.962, 0.686, -16.238], [-5.096, 1.973, -15.979], [-9.263, 3.171, -15.786], [-9.274, 0.714, -15.698], [-3.104, 3.246, -15.079], [-11.428, 4.386, -15.299], [-11.4, 1.964, -15.277], [-7.26, 4.399, -14.89], [-7.243, 1.988, -14.85], [-3.165, 0.699, -14.979], [-5.346, 3.299, -13.828], [-1.236, 1.932, -14.067], [-1.233, 4.405, -14.019], [-9.647, 4.389, -13.619], [-5.309, 0.8, -13.688], [-11.727, 0.66, -13.376], [-7.675, 0.638, -13.018], [-9.626, 1.919, -13.508], [-3.378, 2.277, -13.081], [-11.89, 3.111, -13.085], [-7.599, 3.143, -12.765], [-3.151, 4.996, -11.363], [-9.282, 0.052, -11.193], [-3.153, 3.082, -11.321], [-9.212, 3.12, -11.189], [-6.336, 3.129, -11.161], [-6.273, 0.052, -11.195], [-12.378, 5.064, -11.225], [-12.348, 3.138, -11.213], [-1.581, 0.606, -10.405], [-4.732, 2.509, -10.382], [-4.673, 0.605, -10.358], [-1.547, 2.509, -10.432], [-10.785, 2.516, -10.334], [-7.774, 0.631, -10.176], [-10.834, 0.636, -10.271], [-7.783, 2.486, -10.162], [-4.667, 3.084, -8.569], [-1.558, 3.085, -8.607], [-1.563, 4.989, -8.58], [-4.662, 4.985, -8.545], [-10.856, 3.096, -8.526], [-7.769, 4.982, -8.432], [-10.862, 4.992, -8.5], [-7.768, 3.099, -8.414], [-0.02, 0.602, -7.649], [-3.104, 0.598, -7.656], [-6.188, 0.602, -7.602], [-3.102, 2.501, -7.669], [-0.01, 2.506, -7.662], [-6.19, 2.497, -7.599], [-9.33, 0.607, -7.577], [-9.336, 2.499, -7.579], [-6.205, 0.012, -5.815], [-6.204, 3.091, -5.817], [-3.105, 0.016, -5.846], [-3.105, 3.084, -5.859], [-0.005, 0.017, -5.842], [-0.003, 3.086, -5.853], [-9.322, 0.011, -5.802], [-9.323, 3.093, -5.803], [-7.765, 2.501, -4.931], [-7.765, 0.602, -4.931], [-4.659, 2.501, -4.931], [-4.659, 0.602, -4.931], [-1.553, 2.501, -4.931], [-1.553, 0.602, -4.931], [-10.871, 2.501, -4.931], [-10.871, 0.602, -4.931], [-4.659, 0.014, -3.138], [-4.659, 3.089, -3.138], [-1.553, 0.014, -3.138], [-1.553, 3.089, -3.138], [-10.871, 0.014, -3.138], [-10.871, 3.089, -3.138], [-7.765, 0.014, -3.138], [-7.765, 3.089, -3.138], [-6.212, 2.501, -2.242], [-6.212, 0.602, -2.242], [-3.106, 2.501, -2.242], [-3.106, 0.602, -2.242], [0.0, 2.501, -2.242], [0.0, 0.602, -2.242], [-9.318, 2.501, -2.242], [-9.318, 0.602, -2.242], [-3.106, 0.014, -0.448], [-3.106, 3.089, -0.448], [0.0, 0.014, -0.448], [0.0, 3.089, -0.448], [-9.318, 0.014, -0.448], [-9.318, 3.089, -0.448], [-6.212, 0.014, -0.448], [-6.212, 3.089, -0.448], [-4.659, 2.501, 0.448], [-4.659, 0.602, 0.448], [-1.553, 2.501, 0.448], [-1.553, 0.602, 0.448], [-10.871, 2.501, 0.448], [-10.871, 0.602, 0.448], [-7.765, 2.501, 0.448], [-7.765, 0.602, 0.448], [-1.553, 0.014, 2.242], [-1.553, 3.089, 2.242], [-10.871, 0.014, 2.242], [-10.871, 3.089, 2.242], [-7.765, 0.014, 2.242], [-7.765, 3.089, 2.242], [-4.659, 0.014, 2.242], [-4.659, 3.089, 2.242], [-3.106, 2.501, 3.138], [-3.106, 0.602, 3.138], [0.0, 2.501, 3.138], [0.0, 0.602, 3.138], [-9.318, 2.501, 3.138], [-9.318, 0.602, 3.138], [-6.212, 2.501, 3.138], [-6.212, 0.602, 3.138], [0.0, 0.014, 4.931], [0.0, 3.089, 4.931], [-9.318, 0.014, 4.931], [-9.318, 3.089, 4.931], [-6.212, 0.014, 4.931], [-6.212, 3.089, 4.931], [-3.106, 0.014, 4.931], [-3.106, 3.089, 4.931], [-1.551, 2.5, 5.818], [-1.555, 0.602, 5.833], [-10.875, 2.5, 5.825], [-10.874, 0.601, 5.833], [-7.767, 2.5, 5.82], [-7.764, 0.602, 5.838], [-4.66, 2.501, 5.821], [-4.657, 0.602, 5.838], [-1.561, 4.985, 7.628], [-7.77, 4.992, 7.643], [-1.551, 3.09, 7.604], [-10.883, 4.986, 7.631], [-4.66, 4.99, 7.64], [-4.662, 3.09, 7.611], [-7.776, 3.092, 7.606], [-10.893, 3.088, 7.616], [-9.333, 2.497, 8.49], [-6.227, 2.502, 8.483], [-3.098, 2.498, 8.478], [-0.018, 0.6, 8.54], [-3.103, 0.604, 8.553], [-0.016, 2.495, 8.519], [-9.337, 0.604, 8.528], [-6.205, 0.608, 8.55], [-3.096, 3.11, 10.242], [-9.343, 3.112, 10.254], [-6.236, 3.12, 10.259], [-0.028, 4.971, 10.333], [-3.078, 4.993, 10.372], [-0.04, 3.095, 10.316], [-9.348, 4.99, 10.347], [-6.214, 5.009, 10.384], [-7.788, 2.52, 11.154], [-10.895, 0.616, 11.235], [-4.676, 2.562, 11.06], [-10.857, 2.518, 11.19], [-4.626, 0.617, 11.309], [-1.56, 0.61, 11.328], [-1.63, 2.497, 11.268], [-7.784, 0.652, 11.135], [-12.278, 0.777, 12.736], [-4.405, 4.254, 12.883], [-8.359, 3.139, 13.312], [-8.17, 0.641, 13.009], [-12.498, 3.26, 12.898], [-4.266, 1.721, 13.083], [-2.085, 0.492, 13.483], [-6.411, 1.906, 14.227], [-10.416, 4.445, 13.628], [-6.405, -0.614, 14.195], [-10.484, 2.014, 13.854], [-2.26, 3.047, 14.028], [-12.651, 4.421, 14.917], [-0.27, 1.879, 14.886], [-8.596, 1.865, 15.346], [-4.445, 3.084, 15.072], [-4.418, 0.565, 15.144], [-8.62, -0.561, 15.32], [-2.481, 4.337, 16.035], [-10.727, 3.153, 15.892], [-10.721, 0.657, 15.898], [-6.682, 3.123, 16.32], [-6.665, 0.625, 16.322], [-2.492, 1.82, 16.046], [-4.691, 1.846, 17.272], [-4.69, 4.337, 17.282], [-8.87, 3.126, 17.528], [-0.537, 3.121, 17.051], [-8.868, 0.634, 17.526], [-0.531, 0.632, 17.063], [-6.888, 1.875, 18.465], [-6.889, -0.612, 18.47], [-11.012, 4.371, 18.048], [-2.724, 3.094, 18.209], [-11.009, 1.887, 18.04], [-2.73, 0.606, 18.226], [-9.11, 1.874, 19.658], [-9.109, -0.612, 19.663], [-0.808, 4.347, 19.226], [-4.956, 3.107, 19.44], [-0.808, 1.863, 19.222], [-4.959, 0.624, 19.443], [-2.995, 1.864, 20.394], [-2.992, 4.349, 20.406], [-7.154, 3.117, 20.624], [-11.251, 3.116, 20.169], [-7.159, 0.632, 20.636], [-11.249, 0.633, 20.173], [-5.202, 1.878, 21.595], [-5.194, -0.613, 21.592], [-9.391, 3.108, 21.817], [-1.011, 3.1, 21.377], [-9.391, 0.629, 21.828], [-1.006, 0.617, 21.377], [-7.463, 1.88, 22.775], [-7.441, -0.618, 22.759], [-11.484, 4.347, 22.335], [-3.261, 3.103, 22.577], [-11.486, 1.865, 22.357], [-3.259, 0.636, 22.552]]}}, {"contact_face": "(013)", "contact_strains_percent": [-0.6, -4.5], "area_angstrom2": 61.8, "formula": "Al72N72Ni54V30", "electron_barrier_eV": 2.91, "hole_barrier_eV": 2.7, "interface_energy_J_per_m2": 2.85, "k_mesh": [6, 2, 1], "largest_force_eV_per_angstrom": 0.096, "relaxation_settled": true, "thickest_mixed_layer_angstrom": 0.0, "contact_atoms": 84, "contact_atoms_over_3.6_angstrom_from_the_semiconductors": 60, "structure_from_the_learned_potential": {"lattice_angstrom": [[0.0, 4.974, 0.0], [-12.424, 0.0, 0.0], [-0.817, 1.241, 39.377]], "species": ["Ni", "Ni", "Ni", "Ni", "V", "V", "Ni", "V", "V", "Ni", "Ni", "Ni", "V", "Ni", "Ni", "V", "Ni", "Ni", "Ni", "Ni", "V", "Ni", "V", "V", "N", "Al", "N", "Al", "Al", "N", "Al", "N", "Al", "Al", "N", "N", "Al", "N", "N", "Al", "N", "N", "Al", "Al", "N", "Al", "N", "Al", "N", "N", "Al", "Al", "N", "N", "Al", "Al", "Al", "N", "Al", "N", "Al", "N", "Al", "N", "Al", "N", "Al", "N", "Al", "N", "Al", "N", "Al", "N", "Al", "N", "Al", "N", "Al", "N", "Al", "N", "Al", "N", "Al", "N", "Al", "N", "Al", "N", "Al", "N", "Al", "N", "Al", "N", "Al", "N", "Al", "N", "Al", "N", "Al", "N", "Al", "N", "Al", "N", "Al", "N", "Al", "N", "Al", "N", "Al", "N", "Al", "N", "Al", "N", "Al", "N", "Al", "N", "Al", "N", "Al", "N", "Al", "N", "Al", "N", "Al", "N", "Al", "N", "Al", "Al", "N", "N", "Al", "Al", "N", "N", "Al", "N", "Al", "N", "Al", "Al", "N", "N", "Al", "N", "N", "Al", "N", "N", "Al", "Al", "N", "Al", "N", "Al", "N", "Al", "Al", "N", "V", "V", "Ni", "V", "Ni", "Ni", "Ni", "Ni", "V", "Ni", "Ni", "V", "Ni", "V", "V", "V", "Ni", "Ni", "Ni", "Ni", "V", "Ni", "Ni", "Ni", "Ni", "Ni", "Ni", "Ni", "V", "V", "V", "V", "Ni", "Ni", "Ni", "Ni", "Ni", "Ni", "Ni", "Ni", "V", "V", "V", "V", "Ni", "Ni", "Ni", "Ni", "Ni", "Ni", "Ni", "Ni", "V", "V", "V", "V", "Ni", "Ni", "Ni", "Ni"], "cartesian_positions_angstrom": [[-10.17, 1.788, -15.654], [-10.161, 4.229, -15.644], [-8.082, 0.512, -15.623], [-3.932, 0.511, -15.526], [-12.237, 3.003, -15.609], [-12.258, 0.516, -15.589], [-3.973, 2.977, -15.463], [-6.036, 1.759, -15.491], [-6.021, 4.239, -15.484], [-8.109, 2.994, -15.474], [-1.87, 4.225, -15.429], [-1.873, 1.781, -15.367], [-9.508, 0.546, -13.807], [-11.548, 4.25, -13.602], [-11.576, 1.752, -13.592], [-3.299, 4.162, -13.496], [-7.47, 4.305, -13.501], [-5.338, 0.525, -13.474], [-7.452, 1.715, -13.462], [-1.187, 0.488, -13.388], [-3.288, 1.767, -13.347], [-5.459, 3.004, -13.181], [-9.502, 3.034, -13.127], [-0.998, 2.996, -12.849], [-3.016, 3.082, -11.445], [-6.203, 4.985, -11.255], [-6.158, 3.097, -11.269], [-0.031, 0.073, -11.222], [-9.312, 5.005, -11.205], [-9.358, 3.094, -11.213], [-3.057, 0.057, -11.145], [-0.114, 3.123, -11.116], [-4.628, 2.495, -10.4], [-7.731, 2.499, -10.393], [-7.75, 0.607, -10.332], [-4.638, 0.605, -10.31], [-10.924, 2.505, -10.331], [-10.889, 0.615, -10.324], [-1.557, 0.615, -10.207], [-1.603, 2.485, -10.214], [-4.634, 3.081, -8.588], [-7.756, 3.083, -8.584], [-7.758, 4.982, -8.526], [-4.656, 4.98, -8.507], [-10.883, 3.086, -8.543], [-10.876, 4.984, -8.509], [-1.581, 3.091, -8.474], [-1.554, 4.978, -8.434], [-9.314, 0.598, -7.642], [-6.21, 0.598, -7.635], [-6.206, 2.499, -7.657], [-9.31, 2.501, -7.647], [-12.415, 0.603, -7.602], [-3.121, 0.599, -7.599], [-12.42, 2.497, -7.603], [-3.13, 2.49, -7.596], [-6.212, 0.014, -5.828], [-6.208, 3.086, -5.858], [-3.111, 0.011, -5.806], [-3.112, 3.089, -5.824], [0.004, 0.013, -5.807], [0.0, 3.091, -5.828], [-9.316, 0.015, -5.831], [-9.316, 3.087, -5.852], [-7.765, 2.501, -4.931], [-7.765, 0.602, -4.931], [-4.659, 2.501, -4.931], [-4.659, 0.602, -4.931], [-1.553, 2.501, -4.931], [-1.553, 0.602, -4.931], [-10.871, 2.501, -4.931], [-10.871, 0.602, -4.931], [-4.659, 0.014, -3.138], [-4.659, 3.089, -3.138], [-1.553, 0.014, -3.138], [-1.553, 3.089, -3.138], [-10.871, 0.014, -3.138], [-10.871, 3.089, -3.138], [-7.765, 0.014, -3.138], [-7.765, 3.089, -3.138], [-6.212, 2.501, -2.242], [-6.212, 0.602, -2.242], [-3.106, 2.501, -2.242], [-3.106, 0.602, -2.242], [0.0, 2.501, -2.242], [0.0, 0.602, -2.242], [-9.318, 2.501, -2.242], [-9.318, 0.602, -2.242], [-3.106, 0.014, -0.448], [-3.106, 3.089, -0.448], [0.0, 0.014, -0.448], [0.0, 3.089, -0.448], [-9.318, 0.014, -0.448], [-9.318, 3.089, -0.448], [-6.212, 0.014, -0.448], [-6.212, 3.089, -0.448], [-4.659, 2.501, 0.448], [-4.659, 0.602, 0.448], [-1.553, 2.501, 0.448], [-1.553, 0.602, 0.448], [-10.871, 2.501, 0.448], [-10.871, 0.602, 0.448], [-7.765, 2.501, 0.448], [-7.765, 0.602, 0.448], [-1.553, 0.014, 2.242], [-1.553, 3.089, 2.242], [-10.871, 0.014, 2.242], [-10.871, 3.089, 2.242], [-7.765, 0.014, 2.242], [-7.765, 3.089, 2.242], [-4.659, 0.014, 2.242], [-4.659, 3.089, 2.242], [-3.106, 2.501, 3.138], [-3.106, 0.602, 3.138], [0.0, 2.501, 3.138], [0.0, 0.602, 3.138], [-9.318, 2.501, 3.138], [-9.318, 0.602, 3.138], [-6.212, 2.501, 3.138], [-6.212, 0.602, 3.138], [0.0, 0.014, 4.931], [0.0, 3.089, 4.931], [-9.318, 0.014, 4.931], [-9.318, 3.089, 4.931], [-6.212, 0.014, 4.931], [-6.212, 3.089, 4.931], [-3.106, 0.014, 4.931], [-3.106, 3.089, 4.931], [-1.557, 2.498, 5.806], [-1.559, 0.604, 5.821], [-10.866, 2.5, 5.806], [-10.871, 0.605, 5.826], [-7.762, 2.503, 5.833], [-7.764, 0.601, 5.851], [-4.659, 2.502, 5.832], [-4.656, 0.6, 5.859], [-1.576, 4.978, 7.591], [-10.865, 4.986, 7.6], [-1.563, 3.087, 7.598], [-10.86, 3.092, 7.601], [-7.755, 4.99, 7.647], [-4.653, 4.988, 7.659], [-4.655, 3.086, 7.641], [-7.757, 3.087, 7.644], [-12.421, 2.494, 8.435], [-0.027, 0.607, 8.467], [-9.321, 2.501, 8.507], [-9.33, 0.603, 8.539], [-3.097, 2.495, 8.508], [-6.202, 2.498, 8.537], [-6.205, 0.598, 8.587], [-3.077, 0.596, 8.582], [-0.05, 4.972, 10.202], [0.003, 3.104, 10.21], [-9.332, 3.108, 10.318], [-9.376, 4.997, 10.326], [-3.068, 3.094, 10.312], [-6.193, 3.095, 10.352], [-6.18, 4.989, 10.397], [-3.069, 4.984, 10.392], [-10.993, 0.646, 11.106], [-1.49, 2.546, 11.154], [-7.813, 0.611, 11.217], [-7.764, 2.526, 11.215], [-4.602, 0.619, 11.235], [-10.89, 2.569, 11.231], [-4.63, 2.501, 11.26], [-1.462, 0.591, 11.448], [-11.925, 0.508, 12.814], [-7.99, 0.541, 13.125], [-4.003, 0.497, 13.127], [-1.828, 4.247, 13.348], [-12.19, 2.98, 13.375], [-5.968, 4.219, 13.55], [-3.886, 2.987, 13.505], [-5.984, 1.79, 13.556], [-1.824, 1.648, 13.495], [-10.091, 4.206, 13.555], [-10.065, 1.777, 13.587], [-7.988, 3.025, 13.817], [-3.221, 4.283, 15.436], [-11.503, 4.24, 15.517], [-5.276, 0.518, 15.558], [-11.51, 1.748, 15.521], [-9.416, 0.501, 15.539], [-3.227, 1.744, 15.493], [-1.13, 0.496, 15.472], [-1.154, 2.998, 15.479], [-5.281, 3.006, 15.593], [-7.357, 1.735, 15.65], [-7.349, 4.272, 15.66], [-9.435, 2.993, 15.657], [-6.684, 0.516, 17.683], [-0.513, 1.752, 17.56], [-6.696, 3.001, 17.666], [-0.51, 4.241, 17.564], [-2.565, 0.513, 17.591], [-8.776, 1.745, 17.668], [-2.573, 3.005, 17.575], [-8.776, 4.248, 17.671], [-10.86, 0.511, 17.599], [-4.622, 1.758, 17.642], [-10.875, 2.996, 17.619], [-4.621, 4.247, 17.636], [-3.989, 0.511, 19.723], [-10.212, 1.753, 19.667], [-3.988, 3.002, 19.717], [-10.214, 4.242, 19.665], [-12.29, 0.515, 19.645], [-6.047, 1.756, 19.736], [-12.295, 2.997, 19.653], [-6.053, 4.241, 19.737], [-8.127, 0.509, 19.736], [-1.934, 1.758, 19.669], [-8.127, 2.999, 19.732], [-1.932, 4.243, 19.672], [-1.306, 0.515, 21.738], [-7.468, 1.753, 21.776], [-1.309, 3.0, 21.746], [-7.487, 4.24, 21.807], [-9.559, 0.506, 21.738], [-3.352, 1.758, 21.811], [-9.559, 3.004, 21.731], [-3.361, 4.241, 21.823], [-5.416, 0.503, 21.826], [-11.651, 1.758, 21.722], [-5.418, 3.0, 21.818], [-11.659, 4.246, 21.703]]}, "structure_relaxed_in_r2scan": {"lattice_angstrom": [[0.0, 4.974, 0.0], [-12.424, 0.0, 0.0], [-0.797, 1.25, 39.403]], "species": ["Ni", "Ni", "Ni", "Ni", "V", "V", "Ni", "V", "V", "Ni", "Ni", "Ni", "V", "Ni", "Ni", "V", "Ni", "Ni", "Ni", "Ni", "V", "Ni", "V", "V", "N", "Al", "N", "Al", "Al", "N", "Al", "N", "Al", "Al", "N", "N", "Al", "N", "N", "Al", "N", "N", "Al", "Al", "N", "Al", "N", "Al", "N", "N", "Al", "Al", "N", "N", "Al", "Al", "Al", "N", "Al", "N", "Al", "N", "Al", "N", "Al", "N", "Al", "N", "Al", "N", "Al", "N", "Al", "N", "Al", "N", "Al", "N", "Al", "N", "Al", "N", "Al", "N", "Al", "N", "Al", "N", "Al", "N", "Al", "N", "Al", "N", "Al", "N", "Al", "N", "Al", "N", "Al", "N", "Al", "N", "Al", "N", "Al", "N", "Al", "N", "Al", "N", "Al", "N", "Al", "N", "Al", "N", "Al", "N", "Al", "N", "Al", "N", "Al", "N", "Al", "N", "Al", "N", "Al", "N", "Al", "N", "Al", "N", "Al", "Al", "N", "N", "Al", "Al", "N", "N", "Al", "N", "Al", "N", "Al", "Al", "N", "N", "Al", "N", "N", "Al", "N", "N", "Al", "Al", "N", "Al", "N", "Al", "N", "Al", "Al", "N", "V", "V", "Ni", "V", "Ni", "Ni", "Ni", "Ni", "V", "Ni", "Ni", "V", "Ni", "V", "V", "V", "Ni", "Ni", "Ni", "Ni", "V", "Ni", "Ni", "Ni", "Ni", "Ni", "Ni", "Ni", "V", "V", "V", "V", "Ni", "Ni", "Ni", "Ni", "Ni", "Ni", "Ni", "Ni", "V", "V", "V", "V", "Ni", "Ni", "Ni", "Ni", "Ni", "Ni", "Ni", "Ni", "V", "V", "V", "V", "Ni", "Ni", "Ni", "Ni"], "cartesian_positions_angstrom": [[-10.188, 1.768, -15.67], [-10.182, 4.218, -15.668], [-8.088, 0.499, -15.64], [-3.938, 0.501, -15.511], [-12.252, 2.986, -15.639], [-12.265, 0.501, -15.62], [-3.984, 2.967, -15.444], [-6.046, 1.747, -15.508], [-6.033, 4.231, -15.494], [-8.118, 2.983, -15.488], [-1.87, 4.21, -15.42], [-1.872, 1.767, -15.368], [-9.526, 0.519, -13.837], [-11.587, 4.246, -13.632], [-11.61, 1.722, -13.617], [-3.327, 4.165, -13.467], [-7.487, 4.291, -13.517], [-5.371, 0.522, -13.484], [-7.481, 1.688, -13.492], [-1.193, 0.48, -13.377], [-3.318, 1.759, -13.338], [-5.482, 2.994, -13.19], [-9.516, 3.003, -13.117], [-1.057, 2.987, -12.88], [-3.013, 3.075, -11.452], [-6.178, 4.998, -11.264], [-6.153, 3.12, -11.235], [-0.034, 0.069, -11.224], [-9.301, 5.046, -11.251], [-9.353, 3.116, -11.208], [-3.046, 0.078, -11.154], [-0.105, 3.128, -11.117], [-4.625, 2.502, -10.409], [-7.728, 2.511, -10.406], [-7.737, 0.62, -10.33], [-4.625, 0.617, -10.283], [-10.921, 2.515, -10.349], [-10.887, 0.625, -10.322], [-1.551, 0.628, -10.193], [-1.59, 2.498, -10.232], [-4.629, 3.088, -8.57], [-7.754, 3.091, -8.572], [-7.754, 4.991, -8.546], [-4.654, 4.988, -8.511], [-10.879, 3.093, -8.536], [-10.871, 4.992, -8.531], [-1.577, 3.098, -8.466], [-1.551, 4.987, -8.444], [-9.31, 0.603, -7.64], [-6.209, 0.603, -7.627], [-6.204, 2.504, -7.665], [-9.307, 2.506, -7.657], [-12.409, 0.606, -7.598], [-3.116, 0.604, -7.588], [-12.415, 2.503, -7.614], [-3.126, 2.496, -7.6], [-6.213, 0.016, -5.837], [-6.208, 3.087, -5.849], [-3.11, 0.012, -5.812], [-3.111, 3.091, -5.813], [0.006, 0.014, -5.817], [0.0, 3.091, -5.821], [-9.316, 0.017, -5.843], [-9.316, 3.087, -5.843], [-7.765, 2.501, -4.931], [-7.765, 0.602, -4.931], [-4.659, 2.501, -4.931], [-4.659, 0.602, -4.931], [-1.553, 2.501, -4.931], [-1.553, 0.602, -4.931], [-10.871, 2.501, -4.931], [-10.871, 0.602, -4.931], [-4.659, 0.014, -3.138], [-4.659, 3.089, -3.138], [-1.553, 0.014, -3.138], [-1.553, 3.089, -3.138], [-10.871, 0.014, -3.138], [-10.871, 3.089, -3.138], [-7.765, 0.014, -3.138], [-7.765, 3.089, -3.138], [-6.212, 2.501, -2.242], [-6.212, 0.602, -2.242], [-3.106, 2.501, -2.242], [-3.106, 0.602, -2.242], [0.0, 2.501, -2.242], [0.0, 0.602, -2.242], [-9.318, 2.501, -2.242], [-9.318, 0.602, -2.242], [-3.106, 0.014, -0.448], [-3.106, 3.089, -0.448], [0.0, 0.014, -0.448], [0.0, 3.089, -0.448], [-9.318, 0.014, -0.448], [-9.318, 3.089, -0.448], [-6.212, 0.014, -0.448], [-6.212, 3.089, -0.448], [-4.659, 2.501, 0.448], [-4.659, 0.602, 0.448], [-1.553, 2.501, 0.448], [-1.553, 0.602, 0.448], [-10.871, 2.501, 0.448], [-10.871, 0.602, 0.448], [-7.765, 2.501, 0.448], [-7.765, 0.602, 0.448], [-1.553, 0.014, 2.242], [-1.553, 3.089, 2.242], [-10.871, 0.014, 2.242], [-10.871, 3.089, 2.242], [-7.765, 0.014, 2.242], [-7.765, 3.089, 2.242], [-4.659, 0.014, 2.242], [-4.659, 3.089, 2.242], [-3.106, 2.501, 3.138], [-3.106, 0.602, 3.138], [0.0, 2.501, 3.138], [0.0, 0.602, 3.138], [-9.318, 2.501, 3.138], [-9.318, 0.602, 3.138], [-6.212, 2.501, 3.138], [-6.212, 0.602, 3.138], [0.0, 0.014, 4.931], [0.0, 3.089, 4.931], [-9.318, 0.014, 4.931], [-9.318, 3.089, 4.931], [-6.212, 0.014, 4.931], [-6.212, 3.089, 4.931], [-3.106, 0.014, 4.931], [-3.106, 3.089, 4.931], [-1.558, 2.499, 5.813], [-1.559, 0.604, 5.813], [-10.866, 2.5, 5.815], [-10.871, 0.605, 5.818], [-7.763, 2.503, 5.842], [-7.764, 0.601, 5.842], [-4.66, 2.503, 5.84], [-4.656, 0.599, 5.85], [-1.581, 4.983, 7.599], [-10.868, 4.99, 7.611], [-1.571, 3.091, 7.59], [-10.864, 3.095, 7.594], [-7.761, 4.994, 7.656], [-4.658, 4.991, 7.666], [-4.663, 3.089, 7.633], [-7.763, 3.091, 7.638], [-12.428, 2.502, 8.444], [-0.03, 0.613, 8.459], [-9.328, 2.508, 8.525], [-9.333, 0.61, 8.531], [-3.106, 2.501, 8.518], [-6.211, 2.505, 8.552], [-6.21, 0.604, 8.571], [-3.084, 0.601, 8.571], [-0.049, 4.986, 10.22], [-0.006, 3.118, 10.194], [-9.351, 3.117, 10.308], [-9.381, 5.006, 10.344], [-3.078, 3.101, 10.296], [-6.202, 3.106, 10.34], [-6.192, 4.996, 10.4], [-3.079, 4.988, 10.409], [-10.991, 0.648, 11.112], [-1.493, 2.564, 11.168], [-7.812, 0.63, 11.206], [-7.783, 2.563, 11.255], [-4.618, 0.635, 11.226], [-10.912, 2.569, 11.235], [-4.636, 2.513, 11.267], [-1.477, 0.587, 11.437], [-11.97, 0.492, 12.847], [-7.961, 0.514, 13.114], [-3.979, 0.493, 13.138], [-1.793, 4.251, 13.372], [-12.159, 2.969, 13.384], [-5.944, 4.201, 13.554], [-3.876, 2.992, 13.502], [-5.95, 1.783, 13.563], [-1.807, 1.645, 13.485], [-10.068, 4.186, 13.539], [-10.05, 1.765, 13.577], [-7.964, 3.0, 13.843], [-3.206, 4.274, 15.445], [-11.48, 4.236, 15.49], [-5.251, 0.506, 15.591], [-11.482, 1.73, 15.498], [-9.392, 0.49, 15.525], [-3.212, 1.736, 15.489], [-1.107, 0.489, 15.48], [-1.14, 2.989, 15.48], [-5.26, 2.994, 15.608], [-7.329, 1.724, 15.66], [-7.323, 4.259, 15.666], [-9.423, 2.985, 15.656], [-6.661, 0.506, 17.697], [-0.498, 1.746, 17.552], [-6.679, 2.992, 17.681], [-0.497, 4.233, 17.555], [-2.55, 0.506, 17.593], [-8.761, 1.74, 17.666], [-2.556, 2.996, 17.566], [-8.76, 4.238, 17.666], [-10.84, 0.502, 17.591], [-4.6, 1.748, 17.673], [-10.861, 2.989, 17.625], [-4.597, 4.238, 17.667], [-3.977, 0.506, 19.751], [-10.203, 1.746, 19.663], [-3.976, 2.994, 19.749], [-10.2, 4.236, 19.661], [-12.279, 0.507, 19.64], [-6.035, 1.749, 19.758], [-12.285, 2.991, 19.652], [-6.04, 4.235, 19.766], [-8.118, 0.503, 19.742], [-1.922, 1.751, 19.667], [-8.115, 2.992, 19.743], [-1.922, 4.236, 19.672], [-1.3, 0.506, 21.733], [-7.455, 1.747, 21.783], [-1.301, 2.995, 21.745], [-7.483, 4.237, 21.815], [-9.551, 0.5, 21.743], [-3.341, 1.751, 21.845], [-9.554, 2.996, 21.74], [-3.348, 4.235, 21.864], [-5.4, 0.496, 21.86], [-11.643, 1.751, 21.721], [-5.405, 2.996, 21.85], [-11.651, 4.24, 21.7]]}}, {"contact_face": "(011)", "contact_strains_percent": [5.1, -5.9], "area_angstrom2": 61.8, "formula": "Al72N72Ni54V30", "electron_barrier_eV": 2.87, "hole_barrier_eV": 2.74, "interface_energy_J_per_m2": 2.84, "rough_electron_barriers_at_the_semiconductors_upper_and_lower_faces_from_the_field_in_its_middle_eV": [3.13, 2.6], "k_mesh": [4, 4, 1], "largest_force_eV_per_angstrom": 0.106, "relaxation_settled": true, "thickest_mixed_layer_angstrom": 0.0, "contact_atoms": 84, "contact_atoms_over_3.6_angstrom_from_the_semiconductors": 60, "structure_from_the_learned_potential": {"lattice_angstrom": [[3.106, 4.974, 0.0], [-9.318, 4.974, 0.0], [-3.074, 0.696, 40.218]], "species": ["V", "V", "V", "V", "V", "V", "Ni", "Ni", "Ni", "Ni", "Ni", "Ni", "Ni", "Ni", "Ni", "Ni", "Ni", "Ni", "Ni", "V", "V", "V", "V", "V", "Al", "N", "N", "Al", "N", "Al", "Al", "N", "N", "Al", "N", "Al", "N", "Al", "N", "Al", "N", "N", "Al", "Al", "Al", "N", "N", "Al", "N", "N", "N", "Al", "N", "Al", "Al", "Al", "Al", "N", "Al", "N", "Al", "N", "Al", "N", "Al", "N", "Al", "N", "Al", "N", "Al", "N", "Al", "N", "Al", "N", "Al", "N", "Al", "N", "Al", "N", "Al", "N", "Al", "N", "Al", "N", "Al", "N", "Al", "N", "Al", "N", "Al", "N", "Al", "N", "Al", "N", "Al", "N", "Al", "N", "Al", "N", "Al", "N", "Al", "N", "Al", "N", "Al", "N", "Al", "N", "Al", "N", "Al", "N", "Al", "N", "Al", "N", "Al", "N", "Al", "N", "Al", "N", "Al", "N", "Al", "N", "Al", "N", "Al", "Al", "Al", "N", "Al", "N", "N", "N", "Al", "Al", "Al", "N", "N", "Al", "N", "N", "Al", "N", "N", "Al", "N", "N", "Al", "Al", "Al", "N", "Al", "N", "N", "N", "Al", "Al", "Ni", "V", "Ni", "V", "Ni", "Ni", "Ni", "V", "V", "V", "V", "V", "Ni", "Ni", "Ni", "Ni", "Ni", "Ni", "Ni", "Ni", "Ni", "Ni", "Ni", "Ni", "V", "V", "V", "V", "V", "V", "Ni", "Ni", "Ni", "Ni", "Ni", "Ni", "Ni", "Ni", "Ni", "Ni", "Ni", "Ni", "V", "V", "V", "V", "V", "V", "Ni", "Ni", "Ni", "Ni", "Ni", "Ni", "Ni", "Ni", "Ni", "Ni", "Ni", "Ni"], "cartesian_positions_angstrom": [[1.538, 5.422, -16.362], [-2.145, 2.96, -16.203], [-3.105, 7.95, -16.314], [-6.705, 5.427, -16.287], [-7.195, 7.876, -16.338], [-2.662, 5.42, -16.346], [-8.762, 4.561, -15.401], [-0.576, 4.565, -15.314], [0.073, 2.162, -15.368], [-4.606, 4.411, -15.182], [-4.231, 1.996, -15.189], [-5.002, 7.11, -15.216], [-2.661, 5.022, -13.9], [1.486, 4.173, -14.113], [-7.201, 6.782, -14.094], [-1.888, 1.614, -14.112], [-6.883, 4.445, -13.883], [0.173, 0.692, -13.435], [-0.646, 5.639, -13.237], [-4.878, 5.786, -13.399], [-0.285, 3.08, -13.11], [-2.909, 7.459, -13.069], [-5.822, 8.243, -13.067], [-3.408, 3.014, -13.044], [-6.312, 4.873, -11.314], [-6.178, 8.173, -11.2], [-0.01, 3.117, -11.191], [-3.053, 5.064, -11.267], [-3.084, 7.935, -11.199], [-0.018, 0.15, -11.175], [0.001, 5.032, -11.135], [-3.107, 3.148, -11.17], [-4.718, 5.54, -10.429], [-7.733, 7.49, -10.358], [-7.738, 5.601, -10.319], [-4.678, 7.424, -10.336], [1.54, 5.618, -10.266], [-1.561, 2.526, -10.286], [-1.555, 5.57, -10.237], [-1.531, 7.447, -10.276], [1.556, 3.088, -8.556], [-4.659, 8.045, -8.561], [-7.757, 4.979, -8.519], [-4.671, 4.976, -8.543], [1.552, 4.983, -8.479], [-1.555, 3.084, -8.505], [-4.656, 3.088, -8.521], [-1.563, 4.973, -8.458], [0.011, 0.596, -7.629], [-6.208, 5.571, -7.643], [-3.132, 5.574, -7.634], [-6.213, 7.47, -7.63], [-0.002, 5.572, -7.605], [0.011, 2.494, -7.619], [-3.113, 7.47, -7.622], [-3.108, 2.496, -7.599], [-3.112, 4.989, -5.819], [-3.106, 3.093, -5.829], [0.001, 4.982, -5.807], [0.003, 3.086, -5.838], [-6.21, 4.988, -5.826], [-3.108, 8.061, -5.842], [0.003, 0.012, -5.819], [-6.212, 8.059, -5.846], [-4.659, 2.501, -4.931], [-1.553, 5.576, -4.931], [-1.553, 2.501, -4.931], [1.553, 5.576, -4.931], [-4.659, 7.475, -4.931], [-4.659, 5.576, -4.931], [1.553, 2.501, -4.931], [-7.765, 5.576, -4.931], [-1.553, 4.988, -3.138], [-1.553, 3.089, -3.138], [1.553, 4.988, -3.138], [1.553, 3.089, -3.138], [-4.659, 4.988, -3.138], [-4.659, 3.089, -3.138], [-7.765, 4.988, -3.138], [-4.659, 8.062, -3.138], [-3.106, 2.501, -2.242], [0.0, 5.576, -2.242], [0.0, 2.501, -2.242], [0.0, 0.602, -2.242], [-3.106, 7.475, -2.242], [-3.106, 5.576, -2.242], [-6.212, 7.475, -2.242], [-6.212, 5.576, -2.242], [0.0, 4.988, -0.448], [0.0, 3.089, -0.448], [0.0, 0.014, -0.448], [-6.212, 8.062, -0.448], [-3.106, 4.988, -0.448], [-3.106, 3.089, -0.448], [-6.212, 4.988, -0.448], [-3.106, 8.062, -0.448], [-1.553, 2.501, 0.448], [1.553, 5.576, 0.448], [1.553, 2.501, 0.448], [-7.765, 5.576, 0.448], [-4.659, 2.501, 0.448], [-1.553, 5.576, 0.448], [-4.659, 7.475, 0.448], [-4.659, 5.576, 0.448], [1.553, 4.988, 2.242], [1.553, 3.089, 2.242], [-7.765, 4.988, 2.242], [-4.659, 8.062, 2.242], [-1.553, 4.988, 2.242], [-1.553, 3.089, 2.242], [-4.659, 4.988, 2.242], [-4.659, 3.089, 2.242], [0.0, 2.501, 3.138], [0.0, 0.602, 3.138], [-6.212, 7.475, 3.138], [-6.212, 5.576, 3.138], [-3.106, 2.501, 3.138], [0.0, 5.576, 3.138], [-3.106, 7.475, 3.138], [-3.106, 5.576, 3.138], [0.0, 0.014, 4.931], [-6.212, 8.062, 4.931], [-6.212, 4.988, 4.931], [-3.106, 8.062, 4.931], [0.0, 4.988, 4.931], [0.0, 3.089, 4.931], [-3.106, 4.988, 4.931], [-3.106, 3.089, 4.931], [1.552, 2.499, 5.823], [-7.764, 5.574, 5.84], [-4.657, 7.478, 5.825], [-4.658, 5.58, 5.835], [-1.553, 2.497, 5.818], [1.552, 5.573, 5.834], [-4.658, 2.502, 5.817], [-1.554, 5.577, 5.83], [-1.553, 4.98, 7.61], [-4.654, 4.993, 7.621], [1.552, 4.982, 7.621], [-4.651, 3.096, 7.612], [-7.763, 4.993, 7.635], [-1.558, 3.084, 7.618], [1.548, 3.082, 7.628], [-4.649, 8.065, 7.632], [-3.11, 2.484, 8.49], [-6.208, 7.476, 8.498], [-3.084, 7.483, 8.504], [-0.01, 5.566, 8.522], [-3.094, 5.585, 8.531], [-0.014, 2.488, 8.505], [-6.201, 5.578, 8.542], [-0.009, 0.596, 8.538], [-3.087, 4.973, 10.299], [-3.124, 3.102, 10.283], [-6.211, 8.083, 10.305], [0.011, 4.983, 10.311], [-3.056, 8.084, 10.315], [-0.02, 3.106, 10.316], [-6.197, 4.996, 10.345], [3.083, 5.003, 10.355], [-4.642, 7.54, 11.152], [-7.762, 5.59, 11.15], [-7.764, 7.46, 11.144], [1.523, 5.639, 11.163], [-4.616, 5.626, 11.192], [-1.542, 5.574, 11.241], [-1.581, 2.54, 11.233], [-1.537, 7.495, 11.271], [0.859, 5.739, 12.964], [-4.136, 5.549, 13.03], [-7.937, 5.683, 13.049], [-1.59, 5.269, 13.137], [-3.185, 3.235, 13.185], [0.892, 3.26, 13.294], [-4.347, 8.205, 13.375], [-6.392, 7.417, 14.221], [-2.272, 7.463, 14.209], [2.462, 4.891, 14.32], [-1.207, 2.642, 14.308], [-6.051, 5.032, 14.418], [-0.205, 6.747, 15.098], [0.133, 4.42, 15.205], [0.813, 1.731, 15.238], [-3.864, 4.279, 15.211], [-4.37, 6.728, 15.354], [-4.93, 9.225, 15.45], [-2.264, 5.966, 16.21], [-7.096, 8.537, 16.357], [-1.332, 1.085, 16.343], [-5.948, 3.499, 16.387], [-1.878, 3.542, 16.359], [-6.501, 6.078, 16.474], [-3.915, 2.786, 17.408], [-4.398, 5.284, 17.411], [-5.002, 7.845, 17.504], [-8.634, 5.4, 17.507], [0.177, 2.88, 17.424], [-0.307, 5.336, 17.456], [-2.913, 7.064, 18.439], [-6.549, 4.62, 18.494], [-7.091, 7.138, 18.548], [1.734, 4.626, 18.516], [-1.876, 2.138, 18.511], [-2.393, 4.613, 18.505], [-5.036, 6.391, 19.576], [-5.556, 8.898, 19.619], [0.139, 1.44, 19.625], [-0.373, 3.917, 19.613], [-0.902, 6.417, 19.616], [-4.52, 3.909, 19.58], [-2.482, 3.222, 20.663], [-2.996, 5.694, 20.664], [-3.492, 8.146, 20.625], [-7.115, 5.658, 20.667], [1.674, 3.19, 20.667], [1.153, 5.695, 20.638], [-4.582, 2.539, 21.781], [-5.086, 4.996, 21.755], [-5.606, 7.49, 21.731], [0.096, 0.046, 21.746], [-0.428, 2.526, 21.734], [-0.949, 5.013, 21.739], [-3.587, 6.758, 22.834], [-7.195, 4.234, 22.806], [-7.725, 6.74, 22.822], [1.116, 4.243, 22.757], [-2.507, 1.751, 22.763], [-3.052, 4.254, 22.816]]}, "structure_relaxed_in_r2scan": {"lattice_angstrom": [[3.106, 4.974, 0.0], [-9.318, 4.974, 0.0], [-3.019, 0.635, 40.255]], "species": ["V", "V", "V", "V", "V", "V", "Ni", "Ni", "Ni", "Ni", "Ni", "Ni", "Ni", "Ni", "Ni", "Ni", "Ni", "Ni", "Ni", "V", "V", "V", "V", "V", "Al", "N", "N", "Al", "N", "Al", "Al", "N", "N", "Al", "N", "Al", "N", "Al", "N", "Al", "N", "N", "Al", "Al", "Al", "N", "N", "Al", "N", "N", "N", "Al", "N", "Al", "Al", "Al", "Al", "N", "Al", "N", "Al", "N", "Al", "N", "Al", "N", "Al", "N", "Al", "N", "Al", "N", "Al", "N", "Al", "N", "Al", "N", "Al", "N", "Al", "N", "Al", "N", "Al", "N", "Al", "N", "Al", "N", "Al", "N", "Al", "N", "Al", "N", "Al", "N", "Al", "N", "Al", "N", "Al", "N", "Al", "N", "Al", "N", "Al", "N", "Al", "N", "Al", "N", "Al", "N", "Al", "N", "Al", "N", "Al", "N", "Al", "N", "Al", "N", "Al", "N", "Al", "N", "Al", "N", "Al", "N", "Al", "N", "Al", "Al", "Al", "N", "Al", "N", "N", "N", "Al", "Al", "Al", "N", "N", "Al", "N", "N", "Al", "N", "N", "Al", "N", "N", "Al", "Al", "Al", "N", "Al", "N", "N", "N", "Al", "Al", "Ni", "V", "Ni", "V", "Ni", "Ni", "Ni", "V", "V", "V", "V", "V", "Ni", "Ni", "Ni", "Ni", "Ni", "Ni", "Ni", "Ni", "Ni", "Ni", "Ni", "Ni", "V", "V", "V", "V", "V", "V", "Ni", "Ni", "Ni", "Ni", "Ni", "Ni", "Ni", "Ni", "Ni", "Ni", "Ni", "Ni", "V", "V", "V", "V", "V", "V", "Ni", "Ni", "Ni", "Ni", "Ni", "Ni", "Ni", "Ni", "Ni", "Ni", "Ni", "Ni"], "cartesian_positions_angstrom": [[1.494, 5.485, -16.386], [-2.191, 3.02, -16.197], [-3.117, 7.954, -16.361], [-6.725, 5.448, -16.32], [-7.218, 7.915, -16.333], [-2.707, 5.439, -16.352], [-8.826, 4.663, -15.431], [-0.613, 4.607, -15.293], [0.038, 2.242, -15.338], [-4.61, 4.361, -15.22], [-4.244, 1.989, -15.185], [-5.029, 7.272, -15.216], [-2.71, 5.059, -13.85], [1.464, 4.161, -14.115], [-7.23, 6.753, -14.127], [-1.919, 1.623, -14.124], [-6.917, 4.384, -13.964], [0.129, 0.714, -13.431], [-0.668, 5.654, -13.218], [-4.951, 5.768, -13.559], [-0.316, 3.089, -13.089], [-2.808, 7.567, -13.088], [-5.88, 8.248, -13.096], [-3.387, 3.022, -13.04], [-6.278, 4.891, -11.331], [-6.176, 8.168, -11.203], [-0.012, 3.134, -11.168], [-3.043, 5.081, -11.267], [-3.079, 7.942, -11.207], [-0.013, 0.148, -11.187], [0.006, 5.04, -11.137], [-3.107, 3.161, -11.161], [-4.699, 5.546, -10.397], [-7.733, 7.492, -10.373], [-7.724, 5.6, -10.323], [-4.676, 7.428, -10.356], [1.548, 5.624, -10.254], [-1.561, 2.531, -10.294], [-1.551, 5.588, -10.219], [-1.525, 7.459, -10.285], [1.559, 3.087, -8.545], [-4.654, 8.047, -8.555], [-7.752, 4.982, -8.539], [-4.665, 4.984, -8.554], [1.556, 4.984, -8.491], [-1.553, 3.088, -8.493], [-4.654, 3.094, -8.509], [-1.558, 4.978, -8.467], [0.017, 0.595, -7.624], [-6.206, 5.572, -7.636], [-3.126, 5.577, -7.622], [-6.209, 7.472, -7.641], [0.003, 5.574, -7.597], [0.014, 2.495, -7.629], [-3.11, 7.474, -7.629], [-3.106, 2.499, -7.606], [-3.113, 4.991, -5.827], [-3.106, 3.094, -5.82], [0.001, 4.982, -5.815], [0.003, 3.084, -5.83], [-6.21, 4.99, -5.836], [-3.108, 8.063, -5.833], [0.004, 0.012, -5.829], [-6.211, 8.058, -5.839], [-4.659, 2.501, -4.931], [-1.553, 5.576, -4.931], [-1.553, 2.501, -4.931], [1.553, 5.576, -4.931], [-4.659, 7.475, -4.931], [-4.659, 5.576, -4.931], [1.553, 2.501, -4.931], [-7.765, 5.576, -4.931], [-1.553, 4.988, -3.138], [-1.553, 3.089, -3.138], [1.553, 4.988, -3.138], [1.553, 3.089, -3.138], [-4.659, 4.988, -3.138], [-4.659, 3.089, -3.138], [-7.765, 4.988, -3.138], [-4.659, 8.062, -3.138], [-3.106, 2.501, -2.242], [0.0, 5.576, -2.242], [0.0, 2.501, -2.242], [0.0, 0.602, -2.242], [-3.106, 7.475, -2.242], [-3.106, 5.576, -2.242], [-6.212, 7.475, -2.242], [-6.212, 5.576, -2.242], [0.0, 4.988, -0.448], [0.0, 3.089, -0.448], [0.0, 0.014, -0.448], [-6.212, 8.062, -0.448], [-3.106, 4.988, -0.448], [-3.106, 3.089, -0.448], [-6.212, 4.988, -0.448], [-3.106, 8.062, -0.448], [-1.553, 2.501, 0.448], [1.553, 5.576, 0.448], [1.553, 2.501, 0.448], [-7.765, 5.576, 0.448], [-4.659, 2.501, 0.448], [-1.553, 5.576, 0.448], [-4.659, 7.475, 0.448], [-4.659, 5.576, 0.448], [1.553, 4.988, 2.242], [1.553, 3.089, 2.242], [-7.765, 4.988, 2.242], [-4.659, 8.062, 2.242], [-1.553, 4.988, 2.242], [-1.553, 3.089, 2.242], [-4.659, 4.988, 2.242], [-4.659, 3.089, 2.242], [0.0, 2.501, 3.138], [0.0, 0.602, 3.138], [-6.212, 7.475, 3.138], [-6.212, 5.576, 3.138], [-3.106, 2.501, 3.138], [0.0, 5.576, 3.138], [-3.106, 7.475, 3.138], [-3.106, 5.576, 3.138], [0.0, 0.014, 4.931], [-6.212, 8.062, 4.931], [-6.212, 4.988, 4.931], [-3.106, 8.062, 4.931], [0.0, 4.988, 4.931], [0.0, 3.089, 4.931], [-3.106, 4.988, 4.931], [-3.106, 3.089, 4.931], [1.551, 2.5, 5.833], [-7.765, 5.575, 5.832], [-4.658, 7.479, 5.834], [-4.658, 5.581, 5.824], [-1.553, 2.498, 5.828], [1.552, 5.574, 5.826], [-4.659, 2.502, 5.825], [-1.553, 5.576, 5.821], [-1.556, 4.985, 7.616], [-4.658, 4.996, 7.624], [1.55, 4.988, 7.628], [-4.657, 3.098, 7.605], [-7.767, 4.997, 7.642], [-1.559, 3.088, 7.614], [1.544, 3.088, 7.624], [-4.656, 8.07, 7.626], [-3.115, 2.492, 8.503], [-6.214, 7.481, 8.514], [-3.091, 7.489, 8.516], [-0.011, 5.572, 8.512], [-3.099, 5.59, 8.511], [-0.015, 2.499, 8.524], [-6.204, 5.586, 8.527], [-0.012, 0.606, 8.529], [-3.093, 4.978, 10.294], [-3.132, 3.109, 10.268], [-6.22, 8.096, 10.298], [0.003, 4.997, 10.32], [-3.071, 8.096, 10.3], [-0.024, 3.119, 10.311], [-6.204, 5.005, 10.346], [3.08, 5.014, 10.358], [-4.652, 7.557, 11.171], [-7.765, 5.624, 11.13], [-7.767, 7.493, 11.182], [1.521, 5.659, 11.159], [-4.62, 5.632, 11.178], [-1.554, 5.584, 11.206], [-1.587, 2.564, 11.239], [-1.552, 7.51, 11.284], [0.881, 5.733, 12.973], [-4.113, 5.567, 13.003], [-7.93, 5.641, 13.023], [-1.67, 5.326, 13.112], [-3.141, 3.221, 13.172], [0.928, 3.251, 13.366], [-4.367, 8.198, 13.394], [-6.363, 7.394, 14.237], [-2.24, 7.484, 14.187], [2.445, 4.895, 14.354], [-1.192, 2.667, 14.353], [-6.05, 5.021, 14.393], [-0.2, 6.814, 15.122], [0.065, 4.502, 15.159], [0.809, 1.677, 15.216], [-3.847, 4.301, 15.175], [-4.348, 6.715, 15.363], [-4.931, 9.19, 15.472], [-2.247, 5.944, 16.194], [-7.148, 8.535, 16.344], [-1.348, 1.091, 16.371], [-5.929, 3.492, 16.37], [-1.877, 3.547, 16.382], [-6.498, 6.053, 16.477], [-3.896, 2.762, 17.411], [-4.388, 5.258, 17.392], [-5.01, 7.834, 17.498], [-8.632, 5.39, 17.511], [0.185, 2.852, 17.432], [-0.295, 5.312, 17.48], [-2.901, 7.044, 18.412], [-6.536, 4.598, 18.484], [-7.076, 7.134, 18.557], [1.75, 4.62, 18.53], [-1.864, 2.138, 18.541], [-2.382, 4.609, 18.515], [-5.029, 6.354, 19.562], [-5.545, 8.867, 19.628], [0.147, 1.415, 19.65], [-0.369, 3.9, 19.639], [-0.901, 6.394, 19.639], [-4.514, 3.879, 19.581], [-2.472, 3.216, 20.691], [-2.987, 5.674, 20.678], [-3.476, 8.111, 20.619], [-7.096, 5.631, 20.664], [1.689, 3.18, 20.689], [1.162, 5.685, 20.671], [-4.566, 2.532, 21.802], [-5.059, 4.978, 21.76], [-5.589, 7.453, 21.72], [0.118, 0.028, 21.75], [-0.413, 2.523, 21.75], [-0.934, 5.015, 21.764], [-3.591, 6.717, 22.864], [-7.175, 4.188, 22.788], [-7.715, 6.72, 22.868], [1.128, 4.229, 22.781], [-2.498, 1.754, 22.808], [-3.036, 4.24, 22.866]]}}], "notes_on_the_results": {"notes": ["the search could add or remove atoms at the chemical potentials given, as if from a reservoir, and the interface energy includes what that gained; had the two crystals been their only source, with pure elements left over, the same cells would give 2.89 J/m², or less if those elements reacted in turn"]}, "run_times": ["structure search with the learned potential PET-MAD, 4 runs (227 to 228 atoms): 1,261 to 1,803 s each on 16 vCPUs (AMD EPYC).", "r²SCAN relaxation in our DFT code, 4 runs (227 to 228 atoms): 385 to 949 s each on 16 vCPUs (AMD EPYC).", "r²SCAN single point in our DFT code (228 atoms): 3,775 s on 16 vCPUs (AMD EPYC).", "r²SCAN single point in our DFT code, 3 runs (227 to 228 atoms): 255 to 352 s each on 16 vCPUs (AMD EPYC)."]}